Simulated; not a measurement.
{"formula": "Y2Ni3PdP4", "space_group": "P-4m2", "property": "Bader charges", "method": {"name": "r²SCAN, with Bader's analysis of the density", "program": "our DFT code", "known_error": "In our tests on over 100 crystals, our DFT code's and VASP's mean charges of an element differed by 0.01 e in the median, and by about 0.3 e at most, in perchlorates, where our DFT code's match a calculation with all the electrons."}, "notes": ["Sites are numbered by element in the order of the structure's list, and are given only where an element's atoms differ by 0.05 e or more.", "A Bader charge is not an oxidation state: in a salt it's usually smaller, and in an alloy it also counts how the atoms share the space.", "Our own script averages the atoms' charges, and gives any maximum of the density on a bond between two like atoms of a non-metal or metalloid to those atoms.", "Electrons between the atoms, as in an electride, count as an atom's unless the density has a maximum there."], "values": {"mean_charges_e": {"Y": 1.79, "Ni": -0.1, "Pd": -0.41, "P": -0.72}, "charges_of_unlike_sites_e": {"Ni1": 0.0, "Ni2": -0.15, "P1": -0.62, "P2": -0.62, "P3": -0.81}, "mean_basin_volumes_Å3": {"Y": 14.2, "Ni": 12.0, "Pd": 16.6, "P": 16.8}}, "structure": {"cell": {"a": 4.036, "c": 9.108}, "sites": [["Y", "2g", 0, 0.5, 0.2593], ["Ni", "1a", 0, 0, 0], ["Ni", "2g", 0, 0.5, 0.6116], ["Pd", "1b", 0.5, 0.5, 0], ["P", "1c", 0.5, 0.5, 0.5], ["P", "1d", 0, 0, 0.5], ["P", "2g", 0, 0.5, 0.8583]], "relaxed_in": "r²SCAN", "starting_structure": "a calculated one from the Alexandria database"}, "ground_state": {"method": "r²SCAN", "program": "our DFT code", "energy_above_hull_meV_per_atom": 45, "magnetic_order": "none"}, "run_times": {"this_property": ["Our DFT code, r²SCAN single point with Bader charges (10 atoms, 576 k-points): 41 s on 4 vCPUs (AMD EPYC)."]}}